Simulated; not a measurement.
{"formula": "SrGaGe", "space_group": "P6_3/mmc", "property": "surface energy and work function", "of": {"face": "(1 0 -1 4)", "termination": "GaGe, with GaGe at 0.37 Å and 4 Sr at 0.67 Å beneath it as cut"}, "method": {"name": "r²SCAN on a slab", "program": "dft", "known_error": "In our r²SCAN tests, work functions were 0.2 eV too low on average and up to 0.7 (37 faces of 16 crystals), and five elements' mean surface energies within 21% of measurement; compounds' are untested."}, "notes": ["The surface stress is rough: in our test on one face of a metal, it went from 0.8 to 1.9 N/m with the mesh and the thickness.", "The cut breaks 11.7 Sr–Ga (3.18 to 3.68 Å), 11.7 Sr–Ge (3.26 to 3.60 Å) and 3.9 Ga–Ge (2.53 Å) bonds per nm², for the two new faces together.", "The slab is bare and stoichiometric. A learned potential (PET-OMat) chose its cut and starting positions, from which r²SCAN relaxed it. A reconstruction may have been missed, and no other thickness was tried."], "caution": "The crystal's structure or ground state is in some doubt; see the notes after the results.", "structure": {"cell": {"a": 4.256, "c": 19.039}, "sites": [["Sr", "2a", 0, 0, 0], ["Sr", "2b", 0, 0, 0.25], ["Ga", "4f", "1/3", "2/3", 0.1437], ["Ge", "4f", "1/3", "2/3", 0.6122]], "relaxed_in": "r²SCAN", "starting_structure": "a calculated one from the Materials Project", "slab": {"atoms": 48, "thickness_A": 11.7, "surface_cell": {"a": 4.26, "b": 24.08, "gamma": 90.0}}}, "values": {"surface_energy_J_per_m2": 0.59, "work_function_eV": 3.45, "tensile_surface_stress_averaged_over_directions_N_per_m": 1.0, "outer_atoms_move_out_from_slab_middle_A": {"Ge": -0.18, "Ga": -0.29}}, "ground_state": {"method": "r²SCAN", "program": "dft", "energy_above_hull_meV_per_atom": 0, "magnetic_order": "none"}, "notes_on_the_results": {"notes": ["The remaining notes are on the crystal's structure and ground state.", "Learned potentials relaxed some other structures of this formula and put them higher, and DFT didn't calculate them, so one may still be lower."]}, "run_times": {"this_property": ["The learned potential PET-OMat, first guess at the structure, which DFT may not use (12 atoms): 9 s on 4 vCPUs (AMD EPYC).", "The learned potential PET-OMat, screening and relaxations of candidate slabs, 3 runs (at most 112 atoms): from 28 s (1 face) to 4.4 min (14 faces) on 16 vCPUs, summing to 5.7 min.", "r²SCAN relaxation in a fixed cell (48 atoms, 18 k-points, cell with vacuum, 5 steps): 5 s on one H100 GPU.", "r²SCAN single point (48 atoms, 39 k-points, cell with vacuum): 4 s on one H100 GPU.", "r²SCAN single point, 2 runs (12 atoms): 7 s (676 k-points) and 53 s (897 k-points) on 16 vCPUs (AMD EPYC).", "r²SCAN relaxation in a fixed cell, 5 runs (cell with vacuum): from 14 s (12 atoms, 81 k-points, 4 steps) to 85 s (36 atoms, 18 k-points, 7 steps) on 16 vCPUs (AMD EPYC), summing to 3.1 min.", "r²SCAN single point, 2 runs (12 atoms, 169 k-points, cell with vacuum): 34 s each on 4 vCPUs (AMD EPYC).", "r²SCAN single point, 5 runs: from 26 s (12 atoms, 702 k-points) to 67 s (24 atoms, 416 k-points) on 16 vCPUs (AMD EPYC), summing to 3.9 min.", "Together these used 3.8 vCPU-hours and 9 s of an H100.", "These runs were for 6 cuts of its faces together."]}}